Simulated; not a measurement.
{"formula": "SrTiO3", "space_group": "R-3c", "property": "surface energy and band edges", "of": {"face": "(1 1 -2 0)", "termination": "2 O, with O at 1.23 Å beneath it as cut"}, "method": {"name": "r²SCAN on a slab, with HSE06 for the band edges that are marked so", "program": "dft", "known_error": "In our tests on ten faces, ionisation energies were on average 0.4 eV off in HSE06 and 0.8 in r²SCAN, and up to 1.1 and 1.7 too low (MgO), and seven faces' affinities 0.3 and 0.4 eV off on average, and up to 0.9 and 1.2; the surface energy is untested."}, "notes": ["The cut parts a slightly buckled plane of atoms, and a face that ends in the whole plane can have very different values.", "The cut breaks 27.8 Sr–O (2.66 to 2.87 Å) and 9.3 Ti–O (1.96 Å) bonds per nm², for the two new faces together.", "The slab is bare and stoichiometric. A learned potential (PET-OMat) chose its cut and starting positions, from which r²SCAN relaxed it, with its middle held. A reconstruction may have been missed.", "The remaining notes are on the crystal's structure and ground state.", "The gap in r²SCAN is typically 20 to 30% too narrow, by our tests."], "caution": "Some of these results are doubtful; see the notes after them.", "structure": {"cell": {"a": 5.526, "c": 13.518}, "sites": [["Sr", "6a", 0, 0, 0.25], ["Ti", "6b", 0, 0, 0], ["O", "18e", 0.4815, 0, 0.25]], "relaxed_in": "r²SCAN", "starting_structure": "a calculated one from the Open Quantum Materials Database", "slab": {"atoms": 60, "thickness_A": 16.6, "surface_cell": {"a": 5.52, "b": 7.81, "gamma": 90.1}}}, "values": {"surface_energy_J_per_m2": 1.25, "ionisation_energy_eV": 6.45, "electron_affinity_eV": 4.12, "ionisation_energy_hse06_eV": 7.16, "electron_affinity_hse06_eV": 3.75, "gap_at_face_eV": 2.32, "tensile_surface_stress_averaged_over_directions_N_per_m": -0.1, "outer_atoms_move_out_from_slab_middle_A": {"O": -0.28}}, "measured": ["Measured on SrTiO3 (Pm-3m): electron affinity 3.9 eV.", "Measured on SrTiO3 (perovskite, Pm-3m): electron affinity 4.1 eV.", "Measured on SrTiO3 (cubic perovskite, Pm-3m): ionisation energy 7.5 eV ((001) face, photoelectron spectroscopy)."], "ground_state": {"method": "r²SCAN", "program": "dft", "energy_above_hull_meV_per_atom": 0, "magnetic_order": "none"}, "notes_on_the_results": {"notes": ["The surface stress isn't converged with thickness: a thinner slab gives -0.8 N/m."]}, "run_times": {"this_property": ["The learned potential PET-OMat, first guess at the structure, which DFT may not use (10 atoms): 12 s on 4 vCPUs (Intel Xeon).", "The learned potential PET-OMat, screening and relaxations of candidate slabs, 3 runs (at most 128 atoms): from 75 s (1 face) to 8.8 min (13 faces) on 16 vCPUs (AMD EPYC), summing to 12 min.", "r²SCAN relaxation in a fixed cell, 6 runs (cell with vacuum): from 21 s (40 atoms, 9 k-points, 7 steps) to 97 s (100 atoms, 6 k-points, 9 steps) on 16 vCPUs (AMD EPYC), summing to 4.2 min.", "r²SCAN single point, 7 runs (cell with vacuum): from 16 s (40 atoms, 12 k-points) to 72 s (100 atoms, 12 k-points) on 16 vCPUs (AMD EPYC), summing to 3.6 min.", "r²SCAN single point, 5 runs: from 8 s (10 atoms, 108 k-points) to 31 s (40 atoms, 6 k-points, cell with vacuum) on 4 vCPUs (AMD EPYC), summing to 97 s.", "r²SCAN single point with band energies, 3 runs (12 k-points, cell with vacuum): from 40 s (60 atoms, bands at 22 k-points) to 2.4 min (100 atoms, bands at 18 k-points) on 16 vCPUs (AMD EPYC), summing to 3.9 min.", "r²SCAN single point with band energies (10 atoms, 4×4×4 k-mesh, bands at 1 k-point): 6 s on 4 vCPUs (AMD EPYC).", "HSE06 single point (10 atoms, 4×4×4 k-mesh): 8 s on 16 vCPUs (AMD EPYC).", "HSE06 single point, 3 runs (6 k-points, cell with vacuum): from 5.3 min (40 atoms) to 35 min (60 atoms) on 16 vCPUs (AMD EPYC), summing to 46 min.", "Together these used 19 vCPU-hours.", "These runs were for 3 cuts of its faces together."]}}